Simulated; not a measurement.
{"step": "SiHCl3* → SiCl3* + H*", "covered_by": "C*, 12 in the cell, or 8.9 a nm²", "face": "Mo₃Si(110)", "about": "Part of a network of reactions for the thermal atomic layer deposition of Mo3Si on itself. The slab was cut from the crystal at rev-vdW-DF2's lattice (a = 4.891 Å), and is 6.7 Å thick, with its lowest 44% of atoms held and Si outermost. In rev-vdW-DF2 it had the lowest surface energy of 15 endings of 5 low-index faces that aren't polar, each in its smallest cell, at chemical potentials midway between those of the film's equilibria with its two neighbouring solids. In rev-vdW-DF2's tests of this slab with Cl, CO and an adatom, a finer k-mesh than the energies' moved an energy of adsorption by up to 0.008 eV (0.5%), a wider cell (where the site was the same) by 0.005 eV (0.3%), and more held layers by 0.05 eV (3.1%), where the percentages are of those energies' mean size.", "method": "Plane-wave PAW DFT in our DFT code. rev-vdW-DF2 made the structures and vibrations, from starts that learned potentials proposed, and r²SCAN+rVV10, optB88-vdW and RPBE are single points on those structures. optB88-vdW is close kin to rev-vdW-DF2, so their agreement shows little. RPBE has no dispersion, so it binds large fragments too weakly, to the slab and to each other. A star marks what is adsorbed. Energies are electronic, with no zero-point energy unless they say so. PET-MAD ran with D3 dispersion. The slab is Mo48Si24, with its lowest 32 atoms held, in a cell of 1.35 nm² by 25 Å, with a dipole correction. Its k-mesh is 2×2 shifted for structures and 3×3 shifted for energies, which are extrapolated from a Gaussian smearing of 0.2 eV. Each energy had a search for lower electronic states. rev-vdW-DF2's also tested for a magnet, and the other methods have spin only where it found one. In a bond or a structure the slab's atoms are marked (s) and the layer's (l), and z is from the slab's highest atom under the layer alone. Atoms count as bonded within 1.22 times the sum of their covalent radii plus 0.1 Å, and hollows of different stacking aren't told apart. Wavenumbers are with the slab held still, so by the reduced mass the stretch of a bond to one of its atoms is too low, by up to about half where that atom is much the lighter. The layer is held still too, so the stretch of a heavy atom's bond to one of its light atoms can be several times too low. The layer's copies are spectators, and whatever the equation names is added to them. Every structure has that same count, which stay whole on the slab but are arranged anew, and its energy is taken against the layer alone, as its own search arranged it, which needn't be the lowest way. What is added can squeeze the spectators into the rest of a small cell, which can cost more than on a wide face at this coverage. Only a metal atom that is added, bare or in a complex, may bond to spectators, and not if one of its ligands is their like. Any other bond to one counts as another species, and so as another step. Whether such a layer would form, or last at a process's temperature, isn't tested here. Each reactant and product is at its lowest found, in a cell of its own with the whole layer. But SiHCl3* was sought by landing the free molecule, so a lower form may lie behind a barrier. A path may pass through such a form, and the values still count from the given one.", "the_layer_alone_in_rev-vdW-DF2": {"copies_by_their_bonds": {"C to 2 Mo and 2 Si": 6, "C to 3 Mo and 1 Si": 2, "C to 4 Mo and 1 Si": 2, "C to 5 Mo and 1 Si": 2}, "copies_under_a_slab_atom": 4, "it_rebuilds_the_face": "It moves atoms of the slab by up to about 1.6 Å."}, "search": "The learned potential PET-MAD began 18 scans and 40 guesses with the bonds half made, tried tops in 176 further arrangements of the spectators, and refined the lowest. DFT tried 4 of its lowest paths, and a lower one may exist. Moves between sites, of the spectators too, are taken to be faster than the step.", "known_errors": ["Against 15 barriers of small molecules on Ru, Rh, Ir and NiAl, derived from measurements (three are those of functionals that match molecular beams, one of them RPBE), the mean absolute error was 0.41 eV (46% of the mean size) in rev-vdW-DF2, 0.50 (55%) in r²SCAN+rVV10, 0.35 (39%) in optB88-vdW and 0.16 (18%) in RPBE. On average rev-vdW-DF2 put the 7 from the gas 0.56 eV (77%) too low, the 5 splittings on the surface 0.29 eV (31%) too low and the 3 recombinations 0.28 eV (22%) too high. In rev-vdW-DF2, 29 differences between them of over 0.2 eV (0.87 on average) were 58% off, and 86% had the right sign. So rev-vdW-DF2 missed our pass mark (0.2 eV and 25%, with differences under 50% off and 85% right in sign). RPBE met it. Trends between faces are barely tested. No measured case had a halogen, a precursor or a large ligand, or was on Mo or a silicide.", "That check is of clean faces. Among spectators only two values were checked, water's binding among O on Ru and CO's barrier to burning among O on Rh (with 0.44 of a layer, against the measured 0.5), and the mean absolute error was 0.18 eV (20% of the mean size) in rev-vdW-DF2, 0.33 (37%) in r²SCAN+rVV10, 0.18 (21%) in optB88-vdW and 0.27 (30%) in RPBE. These are too few for a pass.", "A lower arrangement may exist. A fragment that is no step's reactant has seldom had such a start.", "Of 161 random states and tops on covered faces, a search twice as long from another seed found one lower by over 0.1 eV for 29 (18%), by 1.12 eV at most, and only a higher one for 25. It found one for 1 of the 2 that had none.", "In 14 random cases with no spin in the narrower cells, VASP's r²SCAN+rVV10 gave the saddles' heights over their two ends within 0.008 eV of this program's on average (1.0% of their mean size), and 0.04 eV at worst."], "outcome": "The top is a saddle that was converged on DFT's forces, with a negative curvature along its mode. DFT relaxations from its two sides gave the structures before and after it. Those could stop at 0.05 eV/Å, so either may be a shelf and no true minimum.", "top_above_the_reactants_eV": {"covered": {"rev-vdW-DF2": 0.61, "r²SCAN+rVV10": 0.69, "optB88-vdW": 0.63, "RPBE": 0.67, "range": "0.08 eV, 12% of their mean size (0.08 eV without RPBE)"}, "clean": {"rev-vdW-DF2": -0.01, "r²SCAN+rVV10": -0.01, "optB88-vdW": 0.02, "RPBE": 0.09}}, "top_above_the_free_molecule_eV": {"covered": {"rev-vdW-DF2": 0.13, "r²SCAN+rVV10": 0.17, "optB88-vdW": 0.04, "RPBE": 0.97, "range": "0.93 eV, 284% of their mean size (0.13 eV without RPBE)", "signs": "agree"}, "clean": {"rev-vdW-DF2": -0.49, "r²SCAN+rVV10": -0.53, "optB88-vdW": -0.54, "RPBE": 0.29}}, "top_above_the_products_eV": {"covered": {"rev-vdW-DF2": 1.71, "r²SCAN+rVV10": 1.77, "optB88-vdW": 1.75, "RPBE": 1.71, "range": "0.06 eV, 3% of their mean size (0.06 eV without RPBE)"}, "clean": {"rev-vdW-DF2": 0.91, "r²SCAN+rVV10": 0.83, "optB88-vdW": 0.81, "RPBE": 0.65}}, "reaction_energy_eV": {"covered": {"rev-vdW-DF2": -1.11, "r²SCAN+rVV10": -1.09, "optB88-vdW": -1.12, "RPBE": -1.04, "range": "0.08 eV, 7% of their mean size (0.03 eV without RPBE)", "signs": "agree"}, "clean": {"rev-vdW-DF2": -0.91, "r²SCAN+rVV10": -0.84, "optB88-vdW": -0.79, "RPBE": -0.56}}, "rise_of_the_top_from_the_clean_face_eV": {"rev-vdW-DF2": 0.62, "r²SCAN+rVV10": 0.7, "optB88-vdW": 0.58, "RPBE": 0.68, "range": "0.12 eV, 19% of their mean size (0.12 eV without RPBE)", "signs": "agree"}, "rates": {"about": "By transition-state theory, at kT/h over the highest in free energy of the top and the two sides, with no tunnelling, diffusion or count of equivalent paths. Where two fragments meet, a constant is per site, and is to be multiplied by both coverages. The adsorbate's atoms vibrate harmonically on a rigid slab, with imaginary modes and those under 50 cm⁻¹ raised to that, which understates the entropy of what is loosely bound. They leave out the layer's own vibrations and the entropy of its arrangements.", "°C": [200, 300, 400], "forward": {"rev-vdW-DF2_zero_point_change_to_the_top_eV": -0.1, "rev-vdW-DF2_prefactor_over_the_top_at_300_°C_per_s": "8.2e+11", "log10_rate_constant_per_s": {"rev-vdW-DF2": [6.5, 7.5, 8.2], "r²SCAN+rVV10": [5.6, 6.8, 7.6], "optB88-vdW": [6.2, 7.2, 8.0], "RPBE": [5.8, 6.9, 7.7], "range": [0.9, 0.7, 0.6], "range_without_RPBE": [0.9, 0.7, 0.6]}}, "backward": {"rev-vdW-DF2_zero_point_change_to_the_top_eV": -0.09, "rev-vdW-DF2_prefactor_over_the_top_at_300_°C_per_s": "4.1e+12", "log10_rate_constant_per_s": {"rev-vdW-DF2": [-4.7, -1.7, 0.5], "r²SCAN+rVV10": [-5.4, -2.2, 0.0], "optB88-vdW": [-5.2, -2.0, 0.2], "RPBE": [-4.7, -1.7, 0.5], "range": [0.7, 0.5, 0.5], "range_without_RPBE": [0.7, 0.5, 0.5]}}, "from_the_gas": {"about": "Of an ideal gas that is trapped at every collision, and then either leaves or takes this step, on 15 sites a nm². It assumes a free way to where the path begins, which may be a ready hole in the layer, so the real chance may be orders of magnitude lower.", "collisions_per_site_and_s_at_10_Pa": [6900.0, 6300.0, 5800.0], "log10_chance_per_collision_if_the_way_in_is_free": {"rev-vdW-DF2": [-4.9, -4.6, -4.4], "r²SCAN+rVV10": [-5.4, -5.0, -4.7], "optB88-vdW": [-4.0, -3.9, -3.7], "RPBE": [-13.9, -12.0, -10.7], "range": [9.9, 8.1, 7.0], "range_without_RPBE": [1.4, 1.1, 1.0]}}}, "in_rev-vdW-DF2": {"apart": {"SiHCl3*": "no bond to the slab", "SiCl3*": "Si to 1 Si", "H*": "H to 1 Si"}, "along_the_path": {"before": {"eV_against_the_top_on_the_structures_mesh": -0.53, "parting_Si2–H3_Å": 1.48, "bonded": "no bond to the slab"}, "top": {"eV_against_the_top_on_the_structures_mesh": 0.0, "parting_Si2–H3_Å": 1.75, "bonded": "Si to 1 Si; H to 1 Si"}, "after": {"eV_against_the_top_on_the_structures_mesh": -1.46, "parting_Si2–H3_Å": 3.76, "bonded": "Si to 1 Si; H to 1 Si"}}, "at_the_top": {"bonds_to_the_slab_Å": {"Si2–Si(s)": [2.58], "H3–Si(s)": [1.74]}, "own_bonds_Å": {"Cl1–Si2": 2.12, "Si2–H3": 1.75, "Si2–Cl4": 2.08, "Si2–Cl5": 2.12}, "bader_charge_e": -0.49, "bader_charges_e": {"Cl1": -0.72, "Si2": 2.16, "H3": -0.49, "Cl4": -0.72, "Cl5": -0.72}, "work_function_eV": {"the_layer_alone": 4.73, "with_it": 5.32}, "wavenumbers_cm-1": "101i 17 30 60 88 107 135 184 246 364 434 451 506 641 1133", "to_the_nearest_spectators_Å": ["H3–C(l) 2.67", "H3–C(l) 3.37", "Si2–C(l) 3.63"], "structure_Å": "Cl1 0.00 0.00 2.68; Si2 -0.97 -1.63 1.74; H3 -1.23 -0.45 0.47; Cl4 -2.51 -1.98 3.09; Cl5 0.61 -3.02 1.88; Si(s) -2.02 -3.14 -0.07; Si(s) -1.78 0.72 -0.69; C(l) -3.51 0.12 -0.80; C(l) -1.15 2.44 -1.25; C(l) -1.43 -2.43 -1.78"}}, "notes": ["SiHCl3* is bound differently on the clean face (H to 1 Mo), so the two faces' values are of unlike states.", "On the clean face, the saddle's mode hardly changes the reacting Si–H distance, so it's mainly another motion, such as a turn, a slide or an approach to the slab.", "The two faces' tops are bound in unlike ways, so their difference includes a change of path.", "In RPBE the reactant lies above the free molecule at this structure, so barriers and rates from that state mean little there."], "doubts": ["The barrier to getting through the layer from the gas has no estimate here, and may be what limits this step.", "Some of these results are doubtful; see the notes after them."], "notes_on_the_results": {"doubts": ["SiHCl3*, with the layer, moves an atom of the slab by about 1.59 Å, so it doesn't simply lie on the face as that was cut.", "SiCl3*, with the layer, moves an atom of the slab by about 1.59 Å, so it doesn't simply lie on the face as that was cut.", "In rev-vdW-DF2 1 of 5 starts of SiCl3* didn't stay as they were. The lowest of those became SiCl2* + Cl*, 0.17 eV below the given state, which may be short-lived.", "H*, with the layer, moves an atom of the slab by about 1.59 Å, so it doesn't simply lie on the face as that was cut.", "The top, with the layer, moves an atom of the slab by about 1.57 Å, so it doesn't simply lie on the face as that was cut."]}, "run_times": ["a search for a fragment's layers with the learned potential PET-MAD (92 atoms): 2,992 s on 16 vCPUs (AMD EPYC).", "anneals by molecular dynamics, and relaxations with a learned potential, and not DFT (84 atoms): 124 s on one shared H100.", "relaxations with a learned potential, and not DFT (84 atoms): 2 s on one shared H100.", "rev-vdW-DF2 relaxation of a slab in our DFT code, 5 runs (84 atoms): 95 to 134 s each on 16 vCPUs (AMD EPYC).", "rev-vdW-DF2 single point on a slab in our DFT code, with a search for lower electronic states, 4 runs (84 to 89 atoms): 30 to 701 s each on 16 vCPUs (AMD EPYC, Intel Xeon).", "a search for a fragment's poses with the learned potential PET-MAD (77 atoms): 608 s on 16 vCPUs (AMD EPYC).", "a search for a step's saddles with the learned potential PET-MAD, 2 runs (77 to 89 atoms): 892 to 4,167 s each on 16 vCPUs (AMD EPYC, Intel Xeon).", "a search for a fragment's poses among spectators with the learned potential PET-MAD (89 atoms): 1,151 s on 16 vCPUs (Intel Xeon).", "rev-vdW-DF2 search for a saddle and its ends in our DFT code, with the learned potential PET-MAD choosing the steps (89 atoms): 1,633 s on 16 vCPUs (AMD EPYC).", "r²SCAN+rVV10 single point on a slab in our DFT code, with a search for lower electronic states, 2 runs (84 to 89 atoms): 147 to 349 s each on 16 vCPUs (AMD EPYC, Intel Xeon).", "optB88-vdW single point on a slab in our DFT code, with a search for lower electronic states, 2 runs (84 to 89 atoms): 82 to 134 s each on 16 vCPUs (AMD EPYC, Intel Xeon).", "RPBE single point on a slab in our DFT code, with a search for lower electronic states, 2 runs (84 to 89 atoms): 49 to 185 s each on 16 vCPUs (AMD EPYC, Intel Xeon).", "rev-vdW-DF2 force constants of an adsorbate by finite differences in our DFT code (89 atoms): 492 s on 16 vCPUs (AMD EPYC)."]}